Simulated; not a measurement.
{"fragment": "CH3C(CH)OH", "formula": "C3H5O", "face": "MnP-type RhSi(011)", "about": "Part of a network of reactions for the thermal atomic layer deposition of RhSi on itself. The slab was cut from the crystal at rev-vdW-DF2's lattice (a = 5.570, b = 3.107, c = 6.393 Å), and is 7.0 Å thick, with its lowest 50% of atoms held and Si outermost. In rev-vdW-DF2 it had the lowest surface energy of 38 endings of 9 low-index faces that aren't polar, each in its smallest cell, at chemical potentials midway between those of the film's equilibria with its two neighbouring solids. In rev-vdW-DF2's tests of this slab with Cl, CO and an adatom, a finer k-mesh than the energies' moved an energy of adsorption by up to 0.02 eV (1.2%), and more held layers by 0.05 eV (3.8%), where the percentages are of those energies' mean size. The film is taken to be this form of the crystal, though it may grow in another, or be amorphous.", "method": "Plane-wave PAW DFT. rev-vdW-DF2 made the structures and vibrations, from starts that learned potentials proposed, and r²SCAN+rVV10, optB88-vdW and RPBE are single points on those structures. optB88-vdW is close kin to rev-vdW-DF2, so their agreement shows little, and RPBE has no dispersion, so it binds large fragments too weakly. A star marks what is adsorbed. Each fragment is alone in its cell on a clean face, where a film that grows is crowded and rough. Energies are electronic, with no zero-point energy unless they say so. The slab is Rh48Si48, with its lowest 48 atoms held, in a cell of 1.58 nm² by 25 Å, with a dipole correction. Its k-mesh is 2×2 shifted for structures and 2×2 shifted for energies, which are extrapolated from a Gaussian smearing of 0.2 eV. Each energy had a search for lower electronic states. rev-vdW-DF2's also tested for a magnet, and the other methods have spin only where it found one. Free molecules and solids were relaxed in rev-vdW-DF2 too, in cells and meshes of their own, and each method has one cutoff for them and the slab. Atoms count as bonded within 1.22 times the sum of their covalent radii plus 0.1 Å, and hollows of different stacking aren't told apart. Wavenumbers are with the slab held still, so by the reduced mass the stretch of a bond to one of its atoms is too low, by up to about half where that atom is much the lighter.", "search": "The learned potential PET-MAD relaxed 112 starts, which were made by docking it at random sites. It then tried 64 changes to the lowest. Another learned potential relaxed 144 more starts. DFT relaxed 5 of the proposed structures.", "known_errors": ["Against 9 binding energies of H, O and small molecules on Ru, Rh and Ir, derived from measurements, the mean absolute error was 0.33 eV (29% of the mean size) in rev-vdW-DF2, 0.49 (43%) in r²SCAN+rVV10, 0.33 (29%) in optB88-vdW and 0.29 (25%) in RPBE. In rev-vdW-DF2, all of them were too strong. RPBE's error is mostly that of NH₃ and two alkanes, which it binds too weakly or not at all. In rev-vdW-DF2, 7 differences between them of over 0.2 eV (0.61 on average) were 25% off, and 100% had the right sign. So rev-vdW-DF2 missed our pass mark (0.2 eV and 25%, with differences under 50% off and 85% right in sign). Trends between faces are barely tested. No measured case had a halogen, a precursor or a large ligand, or was on Mo or a compound.", "A random 75 early fragments were searched again, about three times as hard and from another seed. In rev-vdW-DF2 that found a state over 0.1 eV lower (3% of a mean formation energy) in 6 of them, by at most 0.8 eV. The larger ones among them had had about 50 to 65 starts on PET-MAD, where later ones have 112."], "first_starts_that_became_something_else_on_PET-MAD": {"CH3CCH* + OH*": 9}, "formation_energy_eV": {"reaction": "3 CH4(g) + H2O(g) → CH3C(CH)OH* + 4.5 H2(g)", "rev-vdW-DF2": 2.56, "r²SCAN+rVV10": 2.83, "optB88-vdW": 2.46, "RPBE": 3.48, "range": "1.02 eV, 36% of their mean size (0.37 eV without RPBE)", "signs": "agree"}, "in_rev-vdW-DF2": {"bonded": "C to 1 Si", "bonds_to_the_slab_Å": {"C1–Si(s)": [1.84]}, "own_bonds_Å": {"C1–H2": 1.09, "C1–C3": 1.37, "C3–C4": 1.5, "C4–H5": 1.1, "C4–H6": 1.1, "C4–H7": 1.09, "C3–O8": 1.35, "O8–H9": 1.0}, "bader_charge_e": -0.68, "bader_charges_e": {"C1": -0.78, "H2": 0.03, "C3": 0.54, "C4": 0.04, "H5": 0.03, "H6": 0.03, "H7": 0.01, "O8": -1.1, "H9": 0.52}, "work_function_eV": {"clean": 4.84, "with_it": 4.68}, "largest_move_of_a_slab_atom_Å": 0.27, "poses_and_their_eV_above_it_on_the_structures_mesh": [["C to 1 Si", 0.0], ["C to 1 Si", 0.08]], "structure_Å": "C1 0.00 0.00 2.08; H2 -0.85 -0.48 2.58; C3 1.08 0.29 2.87; C4 1.14 -0.01 4.33; H5 1.98 -0.70 4.54; H6 1.35 0.92 4.89; H7 0.21 -0.45 4.70; O8 2.22 0.86 2.44; H9 2.17 1.03 1.46; Si(s) -0.19 0.27 0.27"}, "run_times": ["a search for a fragment's poses with the learned potential PET-MAD (105 atoms): 594 s on 16 vCPUs (AMD EPYC).", "relaxations with a learned potential, and not DFT (105 atoms): 28 s on one shared H100.", "rev-vdW-DF2 relaxation of a slab, 6 runs (96 to 105 atoms): 34 to 492 s each on 16 vCPUs (AMD EPYC, Intel Xeon).", "rev-vdW-DF2 single point on a slab, with a search for lower electronic states, 3 runs (96 to 105 atoms): 30 to 274 s each on 16 vCPUs (AMD EPYC).", "r²SCAN+rVV10 single point on a slab, with a search for lower electronic states, 2 runs (96 to 105 atoms): 138 to 588 s each on 16 vCPUs (AMD EPYC, Intel Xeon).", "optB88-vdW single point on a slab, with a search for lower electronic states, 2 runs (96 to 105 atoms): 26 to 39 s each on 16 vCPUs (AMD EPYC).", "RPBE single point on a slab, with a search for lower electronic states, 2 runs (96 to 105 atoms): 19 to 52 s each on 16 vCPUs (AMD EPYC, Intel Xeon).", "rev-vdW-DF2 force constants of an adsorbate by finite differences in the DFT code, 2 runs (105 atoms): 443 to 677 s each on 16 vCPUs (AMD EPYC)."]}